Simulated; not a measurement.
{"formula": "VMo2Mn5B2", "space_group": "P4/mbm", "property": "a calculation that gave no result", "of": {"calculation": "magnetocrystalline anisotropy", "settings": {"functional": "r2SCAN", "self-consistent": false}}, "method": {"name": "magnetocrystalline anisotropy, for the crystal as relaxed in r²SCAN", "program": "dft"}, "notes": ["The remaining notes are on the crystal's structure and ground state.", "r²SCAN can give a metal moments that are too large, or that the real one lacks, and can choose the wrong order."], "structure": {"cell": {"a": 8.527, "c": 3.108}, "sites": [["V", "2a", 0, 0, 0], ["Mo", "4g", 0.1742, 0.6742, 0], ["Mn", "2c", 0, 0.5, 0.5], ["Mn", "8j", 0.0673, 0.2144, 0.5], ["B", "4g", 0.3797, 0.8797, 0]], "relaxed_in": "r²SCAN", "starting_structure": "a calculated one from the Alexandria database"}, "ground_state": {"method": "r²SCAN", "program": "dft", "energy_above_hull_meV_per_atom": 158, "magnetic_order": "ferrimagnetic"}, "notes_on_the_results": {"notes": ["The anisotropy is not settled, since the spins' response to spin–orbit coupling comes out unstable. An unstable response may be the method's fault, or the calculated collinear order may be no minimum."]}, "run_times": {"this_calculation": ["r²SCAN single point with force-theorem magnetic anisotropy, stopped by an error, 3 runs (20 atoms, 162 k-points, spin-polarised): 73 s to 3.6 min each on 16 vCPUs (Intel Xeon), summing to 6.0 min."]}}